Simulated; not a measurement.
{"formula": "(H3O)2ZrF6", "space_group": "C2/c", "property": "surface energy and band edges", "of": {"face": "(0 1 0)", "termination": "2 H, with 2 F at 0.50 Å beneath it as cut"}, "method": {"name": "r²SCAN+rVV10 on a slab, with HSE06 for the band edges that are marked so", "program": "dft", "known_error": "In our tests on ten faces, ionisation energies were on average 0.4 eV off in HSE06 and 0.8 in r²SCAN, and up to 1.1 and 1.7 too low (MgO), and seven faces' affinities 0.3 and 0.4 eV off on average, and up to 0.9 and 1.2; the surface energy is untested."}, "notes": ["Layers, chains or molecules can stay where the learned potential left them, with forces under the limit, so the outer atoms' moves are unsure.", "The cut breaks only long contacts, 9.2 H–F (1.52 Å) per nm², for the two new faces together.", "The slab is bare and stoichiometric. A learned potential (PET-OMat) chose its cut and starting positions, from which r²SCAN+rVV10 relaxed it, with its middle held. A reconstruction may have been missed.", "The remaining notes are on the crystal's structure and ground state.", "The gap in r²SCAN+rVV10 is typically 20 to 30% too narrow, by our tests."], "caution": "Some of these results are doubtful; see the notes after them.", "values": {"surface_energy_J_per_m2": 0.35, "ionisation_energy_eV": 9.26, "electron_affinity_eV": 2.16, "ionisation_energy_hse06_eV": 10.37, "electron_affinity_hse06_eV": 1.68, "gap_at_face_eV": 7.11, "tensile_surface_stress_averaged_over_directions_N_per_m": 0.5, "outer_atoms_move_out_from_slab_middle_A": {"H": {"least": -0.66, "greatest": -0.37}}}, "structure": {"cell": {"a": 6.892, "b": 12.484, "c": 6.662, "beta": 109.51}, "sites": [["Zr", "4e", 0, 0.0498, 0.25], ["O", "8f", 0.0688, 0.3227, 0.0011], ["H", "8f", 0.0846, 0.3184, 0.573], ["H", "8f", 0.1164, 0.2693, 0.1207], ["H", "8f", 0.1147, 0.3979, 0.0547], ["F", "8f", 0.0078, 0.0916, 0.5563], ["F", "8f", 0.1883, 0.1906, 0.3042], ["F", "8f", 0.2018, 0.5009, 0.1401]], "relaxed_in": "r²SCAN+rVV10", "starting_structure": "a calculated one from the Materials Project", "slab": {"atoms": 90, "thickness_A": 18.7, "surface_cell": {"a": 6.66, "b": 6.89, "gamma": 109.5}}}, "ground_state": {"method": "r²SCAN+rVV10", "program": "dft", "energy_above_hull_meV_per_atom": 0, "magnetic_order": "none"}, "notes_on_the_results": {"notes": ["Relaxing forms new H–F bonds of 1.06 Å in place of severed ones.", "It moves H atoms by up to 1.8 Å, so the values are of a face that has rearranged, and may no longer end as it was cut.", "The gap is wider than any in our tests, so the band edges may be off by more than in those."]}, "run_times": {"this_property": ["The learned potential PET-OMat, first guess at the structure, which DFT may not use (30 atoms): 18 s on 4 vCPUs (AMD EPYC).", "The learned potential PET-OMat, screening and relaxations of candidate slabs, 3 runs (at most 128 atoms): from 2.8 min (1 face) to 26 min (13 faces) on 16 vCPUs, summing to 41 min.", "r²SCAN+rVV10 relaxation in a fixed cell, 8 runs (cell with vacuum): from 37 s (90 atoms, 9 k-points, 7 steps) to 94 s (180 atoms, 6 k-points, 7 steps) on 16 vCPUs (AMD EPYC), summing to 8.6 min.", "r²SCAN+rVV10 single point, 14 runs: from 7 s (30 atoms, 48 k-points) to 49 s (180 atoms, 6 k-points, cell with vacuum) on 16 vCPUs (AMD EPYC), summing to 5.2 min.", "r²SCAN+rVV10 single point (30 atoms, 36 k-points): 12 s on 4 vCPUs (AMD EPYC).", "r²SCAN+rVV10 single point with band energies, 4 runs (cell with vacuum): from 30 s (90 atoms, 9 k-points, bands at 20 k-points) to 1.9 min (180 atoms, 6 k-points, bands at 17 k-points) on 16 vCPUs (AMD EPYC), summing to 4.5 min.", "r²SCAN+rVV10 single point with band energies, 2 runs (30 atoms, bands at 1 k-point): 10 s (3×3×3 k-mesh) and 10 s (24 k-points) on 4 vCPUs (AMD EPYC).", "HSE06 single point with band energies (30 atoms, 3×3×3 k-mesh, bands at 6 k-points): 19 s on 16 vCPUs (AMD EPYC).", "HSE06 single point, 4 runs (cell with vacuum): from 32 s (60 atoms, 4 k-points) to 62 s (120 atoms, 2 k-points) on 16 vCPUs (AMD EPYC), summing to 3.1 min.", "Together these used 17 vCPU-hours.", "These runs were for 4 cuts of its faces together."]}}